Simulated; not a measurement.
{"formula": "TiTaWRu", "space_group": "P4mm", "property": "Bader charges", "method": {"name": "r²SCAN, with Bader's analysis of the density", "program": "our DFT code", "known_error": "In our tests on over 100 crystals, our DFT code's and VASP's mean charges of an element differed by 0.01 e in the median, and by about 0.3 e at most, in perchlorates, where our DFT code's match a calculation with all the electrons."}, "notes": ["A Bader charge is not an oxidation state: in a salt it's usually smaller, and in an alloy it also counts how the atoms share the space.", "Our own script averages the atoms' charges, and gives any maximum of the density on a bond between two like atoms of a non-metal or metalloid to those atoms.", "Electrons between the atoms, as in an electride, count as an atom's unless the density has a maximum there.", "The values leave out spin–orbit coupling."], "values": {"mean_charges_e": {"Ti": 1.31, "Ta": 0.95, "W": -0.94, "Ru": -1.33}, "mean_basin_volumes_Å3": {"Ti": 9.6, "Ta": 13.9, "W": 19.9, "Ru": 19.5}}, "structure": {"cell": {"a": 3.149, "c": 6.347}, "sites": [["Ti", "1a", 0, 0, 0], ["Ta", "1a", 0, 0, 0.4942], ["W", "1b", 0.5, 0.5, 0.7519], ["Ru", "1b", 0.5, 0.5, 0.2462]], "relaxed_in": "r²SCAN", "starting_structure": "a calculated one from the Alexandria database"}, "ground_state": {"method": "r²SCAN", "program": "our DFT code", "energy_above_hull_meV_per_atom": 99, "magnetic_order": "none"}, "run_times": {"this_property": ["Our DFT code, r²SCAN single point with Bader charges (4 atoms, 3,150 k-points): 35 s on 4 vCPUs (Intel Xeon)."]}}